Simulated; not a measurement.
{"formula": "Au4ZnIn", "space_group": "Imma", "property": "plasma frequency and Fermi velocity", "method": {"name": "r²SCAN", "program": "The DFT code and BoltzTraP2 26.3.1", "known_error": "In our tests on 28 metals, its plasma frequencies missed the measured ones by 13% in the median and were mostly too high, most of all in the magnets Fe and FeSn, at 1.7 and 2.6 times the measured."}, "notes": ["BoltzTraP2 interpolated the bands from 1129 irreducible k-points. The sums over the Fermi surface are at 300 K, without spin–orbit coupling. The plasma frequency is Drude's, unscreened. All electrons are taken to have one mean free path λ, which isn't calculated. Correlations that make electrons heavier are left out."], "values": {"plasma_frequency_eV": 7.45, "rms_fermi_velocity_1e5_m_per_s": 11.7, "resistivity_times_mean_free_path_1e-16_ohm_m2": 10.7, "lowest_plasma_frequency_eV": 7.03, "highest_plasma_frequency_eV": 8.2, "resistivity_times_mean_free_path_along_best_axis_1e-16_ohm_m2": 8.89, "resistivity_times_mean_free_path_along_worst_axis_1e-16_ohm_m2": 12.1}, "structure": {"cell": {"a": 4.638, "b": 17.213, "c": 5.437}, "sites": [["Au", "8h", 0, 0.0778, 0.4205], ["Au", "8h", 0, 0.1603, 0.9159], ["Zn", "4a", 0, 0, 0], ["In", "4e", 0, 0.25, 0.4429]], "relaxed_in": "r²SCAN", "starting_structure": "a calculated one from the Alexandria database"}, "ground_state": {"method": "r²SCAN", "program": "dft", "energy_above_hull_meV_per_atom": 45, "magnetic_order": "none"}, "notes_on_the_results": {"notes": ["The plasma frequency is 8.20 eV along a, 7.06 along c and 7.03 along b, with a root mean square of 7.45. On their own k-mesh, these sums have 0.28 states per eV and atom at the Fermi level.", "The resistivity times λ is 8.89 × 10⁻¹⁶ Ω m² along a, 11.6 along c and 12.1 along b, with a harmonic mean of 10.7."]}, "run_times": {"this_property": ["r²SCAN single point with band energies, 8 runs (12 atoms, 240 k-points): from 15 s (bands at 73 k-points) to 67 s (bands at 565 k-points) on 16 vCPUs (Intel Xeon), summing to 5.5 min.", "BoltzTraP2, band interpolation and Boltzmann transport, 4 runs (12 atoms, 7 bands): from 9 s (484 irreducible k-points) to 17 s (73 irreducible k-points) on 4 vCPUs (AMD EPYC), summing to 56 s.", "Together these used 91 vCPU-minutes."]}}